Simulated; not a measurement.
{"formula": "RbUS2", "space_group": "R-3m", "property": "orbital make-up of the electronic states", "method": {"name": "r²SCAN+rVV10, with Löwdin's projections of the states", "program": "our DFT code", "known_error": "In our tests on 61 crystals, our DFT code and VASP agreed within 0.05 eV on a centre and 1 point on a share nine times in ten, but another choice of orbitals often changes a share by 10 to 60% of itself, and typically moves a centre by 0.1 eV, or by 0.3 for an early metal's d and 0.7 for a metal's p."}, "notes": ["Our DFT code projects the states on free atoms' orbitals, made orthogonal by Löwdin's method, and our own script averages over energy, so counts and shares are approximate.", "A shell's centre is the mean energy of the middle 80% of its filled states, over all its element's atoms, and its marks are the means around their 10% and 90% points. Its count includes its share of the bonds, so a formally empty shell has one too.", "Energies are from the Fermi level, and states are counted down to −12 eV, or −17 for Rb 4p, U 6d and S 3p. A shell may have gaps between its marks, so its centre is a mean and needn't be a level. Weight in a distant band can pull a mark far out, and the centre too.", "In reality the 5f states of U are much changed by spin–orbit coupling and by correlation, which are left out, so their figures are only a rough guide.", "Densities of states are of both spins, and are converged to about 5%, except beside narrow peaks and in dips. Those at the Fermi level are averaged over about 0.1 eV, so beside a steep edge they take in its tail.", "The empty d shell of Rb isn't projected on, though those of Ca, Sr and Ba are. So the other atoms' figures take in part of that weight, and can read up to about a fifth higher than they would beside one of those three.", "The rest of the states lies in shells that aren't named, such as most elements' outer s, or in no orbital, as between the atoms. Most metals' empty p shells aren't projected on, so their neighbours' counts and shares take in part of that weight.", "The d shell of U is wide enough to take in part of the neighbours' states, so its weight in the filled states and at the Fermi level can be too high.", "These states are calculated without spin–orbit coupling, which would split Rb 4p.", "The remaining notes are on the crystal's structure and ground state.", "A partly filled 5f shell has several states in r²SCAN, and a calculation can end in one that is up to 0.1 eV per atom above the lowest, with another gap and another ranking of the magnetic orders.", "The ground state's moments on uranium are the spins alone, without the orbital moments that spin–orbit coupling brings. The real moments on uranium, and their order, may be quite different, or they may vanish.", "r²SCAN puts the filled 5f levels of uranium too high and the empty ones too low, which can close a gap, and then makes its magnetic order unreliable.", "r²SCAN+rVV10 can give a metal moments that are too large, or that the real one lacks, and can choose the wrong order."], "caution": "The crystal's structure or ground state is in some doubt; see the notes after the results.", "structure": {"cell": {"a": 4.125, "c": 23}, "sites": [["Rb", "3a", 0, 0, 0], ["U", "3b", 0, 0, 0.5], ["S", "6c", 0, 0, 0.233]], "relaxed_in": "r²SCAN+rVV10", "starting_structure": "a calculated one from the Alexandria database"}, "values": {"filled_shells": {"Rb 4p": {"electrons_per_atom": 6.0, "centre_eV": -12.52, "lower_mark_eV": -13.1, "upper_mark_eV": -12.3}, "U 6d": {"electrons_per_atom": 2.1, "centre_eV": null, "lower_mark_eV": null, "upper_mark_eV": -1.9}, "U 5f": {"electrons_per_atom": 3.1, "centre_eV": -0.66, "lower_mark_eV": -2.9, "upper_mark_eV": -0.2}, "S 3p": {"electrons_per_atom": 4.7, "centre_eV": -3.89, "lower_mark_eV": -4.9, "upper_mark_eV": -3.1}}, "states_at_the_fermi_level_per_eV_per_atom": 0.15, "mean_states_per_eV_per_atom_in_ranges_from_the_fermi_level": {"−1.5 to 0 eV": 0.5, "−0.3 to 0 eV": 0.6, "0 to 0.3 eV": 0.086, "0 to 1.5 eV": 0.85}, "shares_at_the_fermi_level_percent": {"U 5f": 80, "U 6d": 9, "S 3p": 8, "the rest": 3}, "states_at_the_fermi_level_per_eV_per_atom_of_its_element": {"U 6d": 0.05, "U 5f": 0.47, "S 3p": 0.024}}, "ground_state": {"method": "r²SCAN+rVV10", "program": "our DFT code", "energy_above_hull_meV_per_atom": null, "magnetic_order": "ferromagnetic", "kind_of_order_is_decided_in_this_method": false}, "notes_on_the_results": {"notes": ["Part of U 6d lies far down, among the s bands, which pull its lower mark down to −13.6 eV, and can pull its centre too, which comes out at −5.32 eV, so neither is given as a value.", "Within 1.5 eV of the Fermi level the density of states, per eV and atom and averaged over about 0.1 eV, is highest (2.18) at +1.20 eV. Unaveraged, it is under 0.002, as in a gap or a very light band, from about −2.91 to −0.66 eV.", "The remaining notes are on the crystal's structure and ground state.", "The magnetic order is undecided, since the lowest states are too close to rank with confidence.", "The ground state's bands, in r²SCAN+rVV10, touch or overlap only slightly, and that functional can close a real gap.", "The f electrons can settle in several states here, and a plain start needn't reach the lowest. So after a first relaxation and search of the magnetic orders, our DFT code searched for it, on coarse settings and with no symmetry imposed. The r²SCAN+rVV10 structure and order were then found again, starting from that search's orbitals, which may have less symmetry than the structure that is given. A lower state may still exist, as in a larger cell. The crystal isn't compared with competing phases, since their orbitals weren't searched in that way. The ground state wasn't run with spin–orbit coupling, since such a run can't be started from chosen orbitals here."]}, "run_times": {"this_property": ["Our DFT code, r²SCAN+rVV10 single point with density of states (4 atoms, 10×10×10 k-mesh, 19×19×19 k-mesh for the density of states, spin-polarised): 29 min on 4 vCPUs (Intel Xeon)."]}}